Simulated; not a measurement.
{"series": "Capture at the levels of v_Ga–H_i in β-Ga₂O₃", "what_changes": "the charge", "about": "These values are gathered from the members' own records, and the series may have further members that aren't given here. A pair of members is compared in the methods that have both. The methods disagree on it if two put it in opposite orders, each by more than any stated margin, and it's otherwise too close to tell if one is within that margin. Signs are counted likewise. A percentage is null where the mean size is within the margin. Agreement between methods doesn't show that they're right.", "quantities": [{"quantity": "the level above the valence band, in eV", "methods_and_checks": ["DFT, in supercells of 120 to 224 sites, with the screened hybrid HSE06, r²SCAN with 1/ε∞ of exact exchange (DD-r²SCAN), the middle-range hybrid HISS and plain r²SCAN. Each has its own band edges and its own curves, along the line between the two charges' minima. A small v is a vacancy. HSE06's levels passed their lab check, missing 55 measured ones, mostly in Si, Ge and GaN, by 0.13 eV on average (10% of the gap), while HISS's and r²SCAN's failed it. HSE06's differences within a host missed by 0.14 eV, nearly their own mean size, its only three in oxides were about 0.4 eV too shallow, and no gate oxide or silicon nitride was checked."], "members": [{"member": "(+2/+1)", "note": "It lies on site 1 of Ga's 2 kinds (4 O at a mean 1.84 Å in the crystal). Its own record has further notes.", "HSE06": 1.09, "DD-r²SCAN": 1.81, "HISS": 1.65, "r²SCAN": 0.22}, {"member": "(0/-1)", "note": "It lies on site 1 of Ga's 2 kinds (4 O at a mean 1.84 Å in the crystal). 0 is never the stable charge. Its own record has further notes.", "HSE06": 1.06, "DD-r²SCAN": 1.78, "HISS": 1.57, "r²SCAN": 0.35}], "agreement": {"margin": 0.03, "all methods": {"on_each_member's_sign": {"disagree": 0}, "on_each_pair's_order": {"agree": 0}}, "DD-r²SCAN against HSE06": {"on_each_member's_sign": {"disagree": 0}, "on_each_pair's_order": {"agree": 0, "disagree": 0}, "mean_difference": 0.72, "mean_absolute_difference_as_percent_of_the_mean_size": 67.0, "mean_absolute_difference_in_changes_between_members_as_percent_of_their_mean_size": 0.0}, "HISS against HSE06": {"on_each_member's_sign": {"disagree": 0}, "on_each_pair's_order": {"agree": 0, "disagree": 0}, "mean_difference": 0.535, "mean_absolute_difference_as_percent_of_the_mean_size": 49.8, "mean_absolute_difference_in_changes_between_members_as_percent_of_their_mean_size": 166.7}, "r²SCAN against HSE06": {"on_each_member's_sign": {"disagree": 0}, "on_each_pair's_order": {"agree": 0, "disagree": 0}, "mean_difference": -0.79, "mean_absolute_difference_as_percent_of_the_mean_size": 73.5, "mean_absolute_difference_in_changes_between_members_as_percent_of_their_mean_size": 533.3}}}, {"quantity": "the mean of the two charges' relaxation energies, in eV", "methods_and_checks": ["DFT, in supercells of 120 to 224 sites, with the screened hybrid HSE06, r²SCAN with 1/ε∞ of exact exchange (DD-r²SCAN), the middle-range hybrid HISS and plain r²SCAN. Each has its own band edges and its own curves, along the line between the two charges' minima. A small v is a vacancy. These missed their lab check: 20 in HSE06, mostly in GaN, were too large by 0.17 eV on average (53% of their mean), as an offset and not a factor, though changes within a host were good to 28%."], "members": [{"member": "(+2/+1)", "note": "It lies on site 1 of Ga's 2 kinds (4 O at a mean 1.84 Å in the crystal). Its own record has further notes. r²SCAN's rests on an extended curve.", "HSE06": 2.04, "DD-r²SCAN": 2.17, "HISS": 2.28, "r²SCAN": 1.68}, {"member": "(0/-1)", "note": "It lies on site 1 of Ga's 2 kinds (4 O at a mean 1.84 Å in the crystal). 0 is never the stable charge. Its own record has further notes. r²SCAN's rests on an extended curve.", "HSE06": 1.26, "DD-r²SCAN": 1.41, "HISS": 1.49, "r²SCAN": 0.86}], "agreement": {"margin": 0.03, "all methods": {"on_each_member's_sign": {"disagree": 0}, "on_each_pair's_order": {"disagree": 0}}, "DD-r²SCAN against HSE06": {"on_each_member's_sign": {"disagree": 0}, "on_each_pair's_order": {"disagree": 0}, "mean_difference": 0.14, "mean_absolute_difference_as_percent_of_the_mean_size": 8.5, "mean_absolute_difference_in_changes_between_members_as_percent_of_their_mean_size": 2.6}, "HISS against HSE06": {"on_each_member's_sign": {"disagree": 0}, "on_each_pair's_order": {"disagree": 0}, "mean_difference": 0.235, "mean_absolute_difference_as_percent_of_the_mean_size": 14.2, "mean_absolute_difference_in_changes_between_members_as_percent_of_their_mean_size": 1.3}, "r²SCAN against HSE06": {"on_each_member's_sign": {"disagree": 0}, "on_each_pair's_order": {"disagree": 0}, "mean_difference": -0.38, "mean_absolute_difference_as_percent_of_the_mean_size": 23.0, "mean_absolute_difference_in_changes_between_members_as_percent_of_their_mean_size": 5.1}}}, {"quantity": "the classical barrier to capturing an electron, in eV, where the level is in the gap and the curves give one under 2.5", "methods_and_checks": ["DFT, in supercells of 120 to 224 sites, with the screened hybrid HSE06, r²SCAN with 1/ε∞ of exact exchange (DD-r²SCAN), the middle-range hybrid HISS and plain r²SCAN. Each has its own band edges and its own curves, along the line between the two charges' minima. A small v is a vacancy. These missed their lab check: half of 16 in HSE06 were 0.12 to 2.3 eV where the measured activation energy is under 0.09, so a high one doesn't show that the real capture is slow."], "members": [{"member": "(+2/+1)", "note": "It lies on site 1 of Ga's 2 kinds (4 O at a mean 1.84 Å in the crystal). Its own record has further notes. HSE06's, DD-r²SCAN's and r²SCAN's rest on an extended curve.", "HSE06": 0.05, "r²SCAN": 0.07}, {"member": "(0/-1)", "note": "It lies on site 1 of Ga's 2 kinds (4 O at a mean 1.84 Å in the crystal). 0 is never the stable charge. Its own record has further notes. HSE06's, DD-r²SCAN's, HISS's and r²SCAN's rest on an extended curve."}]}, {"quantity": "the classical barrier to capturing a hole, in eV, where the level is in the gap and the curves give one under 2.5", "methods_and_checks": ["DFT, in supercells of 120 to 224 sites, with the screened hybrid HSE06, r²SCAN with 1/ε∞ of exact exchange (DD-r²SCAN), the middle-range hybrid HISS and plain r²SCAN. Each has its own band edges and its own curves, along the line between the two charges' minima. A small v is a vacancy. These missed their lab check: half of 16 in HSE06 were 0.12 to 2.3 eV where the measured activation energy is under 0.09, so a high one doesn't show that the real capture is slow."], "members": [{"member": "(+2/+1)", "note": "It lies on site 1 of Ga's 2 kinds (4 O at a mean 1.84 Å in the crystal). Its own record has further notes. HSE06's, DD-r²SCAN's, HISS's and r²SCAN's rest on an extended curve.", "HSE06": 0.08, "DD-r²SCAN": 0.0, "HISS": 0.03}, {"member": "(0/-1)", "note": "It lies on site 1 of Ga's 2 kinds (4 O at a mean 1.84 Å in the crystal). 0 is never the stable charge. Its own record has further notes. HSE06's, DD-r²SCAN's, HISS's and r²SCAN's rest on an extended curve.", "HSE06": 0.0, "DD-r²SCAN": 0.05, "HISS": 0.02, "r²SCAN": 0.04}]}]}